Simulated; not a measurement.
{"formula": "Sr2Bi2S5", "space_group": "P-3m1", "property": "spin–orbit splittings at the band edges", "method": {"name": "r²SCAN with spin–orbit coupling", "program": "dft", "known_error": "In our tests on 11 semiconductors with no atom heavier than tellurium, r²SCAN's split-off energies were typically 5% under the measured ones (in Carrier and Wei, arXiv:cond-mat/0403409), while its gaps are usually too narrow, and its spin splittings have had only one test against measurement (Sakano et al., arXiv:1205.3005)."}, "notes": ["The bands, and so the gap, were made self-consistent with spin–orbit coupling, with no atom moved.", "The crystal has an inversion, which with time reversal keeps every level twofold, so no band's spins are split.", "The remaining notes are on the crystal's structure and ground state.", "Without spin–orbit coupling, the gap in r²SCAN+rVV10 of a compound of Pb, Bi or Po can be far wider than the real one, as it is in PbTe and Bi₂Te₃.", "With spin–orbit coupling a gap in r²SCAN+rVV10 is usually too narrow, so it needn't be nearer the real one than the gap without."], "structure": {"cell": {"a": 4.129, "c": 16.234}, "sites": [["Sr", "2d", "1/3", "2/3", 0.1094], ["Bi", "2c", 0, 0, 0.3321], ["S", "1a", 0, 0, 0], ["S", "2d", "1/3", "2/3", 0.4157], ["S", "2d", "1/3", "2/3", 0.7826]], "relaxed_in": "r²SCAN+rVV10", "starting_structure": "a calculated one, made by putting other elements into a structure from the Materials Project or the Crystallography Open Database and relaxing it with the learned potential PET-OMat"}, "values": {"r²SCAN_gap_without_the_coupling_eV": 1.43, "r²SCAN_gap_with_the_coupling_eV": 0.84, "valence_top_at": "Γ", "conduction_bottom_at": "Γ", "valence_spin_splitting_meV": 0, "valence_spin_splitting_coefficient_α_eV_Å": 0, "conduction_spin_splitting_meV": 0, "conduction_spin_splitting_coefficient_α_eV_Å": 0}, "ground_state": {"method": "r²SCAN+rVV10", "program": "dft", "energy_above_hull_meV_per_atom": 57, "magnetic_order": "none"}, "notes_on_the_results": {"notes": ["Without the coupling, neither edge is a threefold level that lies clear of the other bands, so no split-off energy is given."]}, "run_times": {"this_property": ["r²SCAN single point, 2 runs (9 atoms): 7 s (72 k-points) and 7 s (225 k-points) on 4 vCPUs (Intel Xeon).", "r²SCAN single point with band energies, 2 runs (9 atoms, 72 k-points): 5 s (bands at 18 k-points) and 8 s (bands at 59 k-points) on 4 vCPUs (AMD EPYC 9R45).", "r²SCAN+SOC single point with band energies (9 atoms, 72 k-points, with a search for the band edges over many further k-points): 12 s on 16 vCPUs (AMD EPYC).", "Together these used 5.0 vCPU-minutes."]}}